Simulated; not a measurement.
{"formula": "Y6GeAs2Te3", "space_group": "C2/m", "property": "Bader charges", "method": {"name": "r²SCAN+rVV10, with Bader's analysis of the density", "program": "our DFT code", "known_error": "In our tests on over 100 crystals, our DFT code's and VASP's mean charges of an element differed by 0.01 e in the median, and by about 0.3 e at most, in perchlorates, where our DFT code's match a calculation with all the electrons."}, "notes": ["A Bader charge is not an oxidation state: in a salt it's usually smaller, and in an alloy it also counts how the atoms share the space.", "Our own script averages the atoms' charges, and gives any maximum of the density on a bond between two like atoms of a non-metal or metalloid to those atoms.", "Electrons between the atoms, as in an electride, count as an atom's unless the density has a maximum there.", "The values leave out spin–orbit coupling."], "structure": {"cell": {"a": 7.278, "b": 12.604, "c": 7.436, "beta": 109.03}, "sites": [["Y", "4i", 0.2575, 0, 0.7803], ["Y", "8j", 0.2382, 0.1654, 0.2193], ["Ge", "2a", 0, 0, 0], ["As", "4g", 0, 0.3335, 0], ["Te", "2d", 0, 0.5, 0.5], ["Te", "4h", 0, 0.1676, 0.5]], "relaxed_in": "r²SCAN+rVV10", "starting_structure": "a calculated one from the Alexandria database"}, "values": {"mean_charges_e": {"Y": 1.74, "Ge": -2.18, "As": -1.97, "Te": -1.43}, "mean_basin_volumes_Å3": {"Y": 16.4, "Ge": 35.2, "As": 34.3, "Te": 40.1}}, "ground_state": {"method": "r²SCAN+rVV10", "program": "our DFT code", "energy_above_hull_meV_per_atom": 0, "magnetic_order": "none"}, "run_times": {"this_property": ["Our DFT code, r²SCAN+rVV10 single point with Bader charges (12 atoms, 288 k-points): 24 s on 16 vCPUs (AMD EPYC)."]}}